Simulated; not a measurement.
{"formula": "ZrNiPb", "space_group": "F-43m", "property": "refractive index and optical absorption", "method": {"name": "r²SCAN with spin–orbit coupling, by independent particles, with the shift that would give HSE06's gap without the coupling, and without excitons, local fields or phonons", "program": "dft", "known_error": "In our tests it missed 15 measured gaps of compounds of Tl, Pb or Bi by 0.4 eV on average, mostly too low, and eight refractive indices were 4% too high."}, "notes": ["Each transition is smeared by 0.1 eV, which limits how well an onset is placed.", "The onsets share the error of HSE06's gap. In our tests on eight compounds of Cr, Fe, Co or Ni without moments, HSE06's gap was always wider than the measured one, by 0.5 to 2.3 eV, about as much as it lay above plain r²SCAN's.", "The remaining notes are on the crystal's structure and ground state.", "Without spin–orbit coupling, the gap in r²SCAN of a compound of Pb, Bi or Po can be far wider than the real one, as it is in PbTe and Bi₂Te₃."], "caution": "Some of these results are doubtful; see the notes after them.", "structure": {"cell": {"a": 6.196}, "sites": [["Zr", "4a", 0, 0, 0], ["Ni", "4c", 0.25, 0.25, 0.25], ["Pb", "4b", 0.5, 0.5, 0.5]], "relaxed_in": "r²SCAN", "starting_structure": "a calculated one from the Open Quantum Materials Database"}, "values": {"refractive_index_at_long_wavelengths": 4.6, "electronic_permittivity": 21.2, "refractive_index_at_589_nm": 4.67, "abbe_number": null, "onset_of_direct_absorption_at_1_per_μm_eV": 0.92, "onset_above_band_gap_eV": 0.52, "onset_of_direct_absorption_at_10_per_μm_eV": 1.32, "direct_absorption_at_589_nm_per_μm": 46, "efficiency_of_an_ideal_solar_cell_0.5_μm_thick_by_direct_absorption_percent": 6.9}, "ground_state": {"method": "r²SCAN", "program": "dft", "energy_above_hull_meV_per_atom": 0, "magnetic_order": "none"}, "notes_on_the_results": {"notes": ["Every transition is moved up by 0.04 eV, which without the coupling would make the least direct gap 1.23 eV, as in HSE06. The coupling narrows r²SCAN's least direct gap by 0.33 eV, to 0.86 eV, which the shift makes 0.90 eV. It narrows r²SCAN's band gap by 0.01 eV, and the same change turns the 0.41 eV in HSE06 into 0.40 eV.", "Up to 8 eV, the mean ε₂, smoothed by 0.1 eV, has peaks of 21 at 1.8 eV, 26 at 3.3 eV and 16 at 4.6 eV.", "Light of 589 nm lies above the direct gap, so the index there is the real part of a complex one, which we haven't tested and which can change fast with the wavelength. The index doesn't rise from 656 nm to 486, where it is 4.94 and 4.85, so it has no Abbe number.", "Sunlight (AM1.5G) offers 67.0 mA/cm² above the band gap of 0.40 eV, of which a film 500 nm thick on a mirror, with no reflection at its front, absorbs 50.9 by direct transitions. With only the radiative loss of a perfect absorber with that gap, a film's efficiency would be 6.9%.", "Without the coupling, by the same functional and shift, absorption would reach 1 per μm at 1.23 eV, which is 0.82 eV above its band gap of 0.41 eV; at 589 nm the absorption would be 46 per μm and the index 4.60; a film's efficiency would be 5.2%."]}, "run_times": {"this_property": ["r²SCAN single point (3 atoms, 6×6×6 k-mesh): 5 s on 4 vCPUs (AMD EPYC).", "HSE06 single point (3 atoms, 6×6×6 k-mesh): 7 s on 16 vCPUs (AMD EPYC).", "r²SCAN+SOC single point with band energies (3 atoms, 6×6×6 k-mesh, with a search for the band edges over many further k-points): 9 s on 4 vCPUs (AMD EPYC).", "r²SCAN+SOC ground state and band symmetries (3 atoms, 6×6×6 k-mesh): 5 s on 16 vCPUs (AMD EPYC).", "r²SCAN+SOC single point with independent-particle optics (3 atoms, 432 k-points, 54,000-point k-mesh for the optics, 90 bands): 95 s on 16 vCPUs (AMD EPYC).", "r²SCAN single point with independent-particle optics (3 atoms, 432 k-points, 54,000-point k-mesh for the optics, 45 bands): 38 s on 16 vCPUs (Intel Xeon).", "r²SCAN single point with independent-particle optics (3 atoms, 8×8×8 k-mesh, 45 bands, k·p interpolation between the k-points): 16 s on 4 vCPUs (AMD EPYC).", "Together these used 41 vCPU-minutes."]}}